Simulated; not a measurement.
{"formula": "LuCo3B2", "space_group": "P6/mmm", "property": "formation and cohesive energy", "units": {"formation energy": "eV per atom", "cohesive energy": "eV per atom"}, "notes": ["The measured volume is a single paper's, mostly at room temperature, and other papers' can differ from it by 1 or 2%.", "These energies are for 0 K, without zero-point motion, and without spin–orbit coupling unless their method names it.", "The starting structure is a measured one from the Crystallography Open Database, with 6 atoms in the primitive cell.", "Each ground state has the lowest of a few collinear magnetic orders, which needn't be the real crystal's.", "A method without structure_from relaxed the crystal itself. Its time sums all of its runs on this crystal, with any search of magnetic orders. A method with structure_from starts from that ground state, whose runs its time leaves out, and so does one with relaxed_again_from, which then relaxes the crystal by its own method. Runs on elements and free atoms, which many crystals share, are mostly left out too. Machines differ, so like runs' times can differ severalfold. K-points are counted before symmetry."], "calculated": {"the local density approximation": [{"method": "LDA", "program": "our DFT code", "notes": ["Its PAW files were made for PBE, and in tests two programs' LDA formation energies typically differed by 0.01 eV per atom, and by 0.02 in oxides."], "values": {"formation energy": -0.639}, "volume_above_measured_percent": -7.3, "magnetic_order": "none", "vCPU_hours": 0.13, "longest_run": "Our DFT code, LDA single point (12 atoms, 384 k-points, spin-polarised, light settings): 20 s on 4 vCPUs (AMD EPYC)"}], "GGAs": [{"method": "AM05", "program": "VASP 6.6.1", "values": {"formation energy": -0.586}, "volume_above_measured_percent": -4.7, "magnetic_order": "none"}, {"method": "BLYP", "program": "our DFT code", "values": {"formation energy": -0.457}, "volume_above_measured_percent": 2.5, "magnetic_order": "none", "vCPU_hours": 0.12, "longest_run": "Our DFT code, BLYP single point (12 atoms, 288 k-points, spin-polarised, light settings): 16 s on 4 vCPUs (AMD EPYC)"}, {"method": "PBE", "program": "our DFT code", "values": {"formation energy": -0.522}, "volume_above_measured_percent": -1.2, "magnetic_order": "none", "vCPU_hours": 0.13, "longest_run": "Our DFT code, PBE single point (12 atoms, 288 k-points, spin-polarised, light settings): 20 s on 4 vCPUs (AMD EPYC)"}, {"method": "PBEsol", "program": "our DFT code", "values": {"formation energy": -0.592}, "volume_above_measured_percent": -4.6, "magnetic_order": "none", "vCPU_hours": 0.12, "longest_run": "Our DFT code, PBEsol single point (12 atoms, 384 k-points, spin-polarised, light settings): 18 s on 4 vCPUs (AMD EPYC)"}, {"method": "revPBE", "program": "our DFT code", "values": {"formation energy": -0.494}, "volume_above_measured_percent": 0.4, "magnetic_order": "none", "vCPU_hours": 0.13, "longest_run": "Our DFT code, revPBE single point (12 atoms, 288 k-points, spin-polarised, light settings): 19 s on 4 vCPUs (AMD EPYC)"}, {"method": "RPBE", "program": "our DFT code", "values": {"formation energy": -0.481}, "volume_above_measured_percent": 1.0, "magnetic_order": "none", "vCPU_hours": 0.16, "longest_run": "Our DFT code, RPBE single point (12 atoms, 288 k-points, spin-polarised, light settings): 38 s on 4 vCPUs (Intel Xeon)"}], "GGAs with dispersion forces": [{"method": "BEEF-vdW", "program": "VASP 6.6.1", "values": {"formation energy": -0.465}, "volume_above_measured_percent": -0.2, "magnetic_order": "none"}, {"method": "optB86b-vdW", "program": "VASP 6.6.1", "values": {"formation energy": -0.555}, "volume_above_measured_percent": -2.7, "magnetic_order": "none"}, {"method": "optB88-vdW", "program": "VASP 6.6.1", "values": {"formation energy": -0.532}, "volume_above_measured_percent": -1.4, "magnetic_order": "none"}, {"method": "PBE+D3", "program": "our DFT code", "values": {"formation energy": -0.57}, "volume_above_measured_percent": -3.9, "magnetic_order": "none", "vCPU_hours": 0.14, "longest_run": "Our DFT code, PBE+D3 single point (12 atoms, 288 k-points, spin-polarised, light settings): 30 s on 4 vCPUs (Intel Xeon)"}, {"method": "rev-vdW-DF2", "program": "VASP 6.6.1", "values": {"formation energy": -0.549}, "volume_above_measured_percent": -2.6, "magnetic_order": "none"}, {"method": "revPBE+D3", "program": "our DFT code", "values": {"formation energy": -0.583}, "volume_above_measured_percent": -4.7, "magnetic_order": "none", "vCPU_hours": 0.14, "longest_run": "Our DFT code, revPBE+D3 single point (12 atoms, 384 k-points, spin-polarised, light settings): 29 s on 4 vCPUs (Intel Xeon)"}, {"method": "rVV10", "program": "VASP 6.6.1", "values": {"formation energy": -0.484}, "volume_above_measured_percent": 0.1, "magnetic_order": "none"}, {"method": "vdW-DF-cx", "program": "VASP 6.6.1", "values": {"formation energy": -0.578}, "volume_above_measured_percent": -3.7, "magnetic_order": "none"}, {"method": "vdW-DF2", "program": "VASP 6.6.1", "values": {"formation energy": -0.404}, "volume_above_measured_percent": 4.5, "magnetic_order": "none"}, {"method": "vdW-DF3-opt2", "program": "VASP 6.6.1", "values": {"formation energy": -0.553}, "volume_above_measured_percent": -2.9, "magnetic_order": "none"}], "meta-GGAs": [{"method": "LAK", "program": "VASP 6.6.1", "values": {"formation energy": -0.233}, "volume_above_measured_percent": 1.8, "magnetic_order": "antiferromagnetic, undecided", "notes_on_the_results": {"notes": ["Its formation energy is from hcp Lu (space group P6_3/mmc, ferromagnetic in LAK, unlike the real metal), ferromagnetic fcc Co (space group Fm-3m; LAK puts this form 66 meV per atom lower than hcp Co) and α-rhombohedral B (space group R-3m)."]}}, {"method": "MS2", "program": "VASP 6.6.1", "notes": ["In our tests on magnetic metals, MS2's runs in VASP on one structure settled in states up to 0.17 eV per atom apart."], "values": {"formation energy": -0.395}, "volume_above_measured_percent": -3.1, "magnetic_order": "ferrimagnetic", "notes_on_the_results": {"notes": ["Its formation energy is from hcp Lu (space group P6_3/mmc), ferromagnetic fcc Co (space group Fm-3m, not its usual form) and α-rhombohedral B (space group R-3m)."]}}, {"method": "r²SCAN", "program": "our DFT code", "values": {"formation energy": -0.443, "cohesive energy": 5.59}, "volume_above_measured_percent": -3.0, "magnetic_order": "ferrimagnetic", "vCPU_hours": 0.71, "longest_run": "Our DFT code, r²SCAN single point (12 atoms, 288 k-points, spin-polarised, light settings): 50 s on 4 vCPUs (Intel Xeon)", "notes_on_the_results": {"notes": ["Its formation energy is from hcp Lu (space group P6_3/mmc, ferromagnetic in r²SCAN, unlike the real metal; the moments lower it by about 25 meV per atom), ferromagnetic fcc Co (space group Fm-3m, lower in r²SCAN than its usual form) and α-rhombohedral B (space group R-3m)."]}}, {"method": "r²SCAN", "program": "VASP 6.6.1", "values": {"formation energy": -0.436, "cohesive energy": 5.56}, "volume_above_measured_percent": -2.8, "magnetic_order": "ferrimagnetic", "notes_on_the_results": {"notes": ["Its formation energy is from hcp Lu (space group P6_3/mmc, ferromagnetic in r²SCAN, unlike the real metal; the moments lower it by about 25 meV per atom), ferromagnetic fcc Co (space group Fm-3m, lower in r²SCAN than its usual form) and α-rhombohedral B (space group R-3m)."]}}, {"method": "r²SCAN+D3", "program": "our DFT code", "values": {"formation energy": -0.471}, "volume_above_measured_percent": -4.1, "magnetic_order": "antiferromagnetic", "vCPU_hours": 0.82, "longest_run": "Our DFT code, r²SCAN+D3 single point (12 atoms, 850 k-points, spin-polarised): 58 s on 16 vCPUs (Intel Xeon)", "notes_on_the_results": {"notes": ["Its formation energy is from hcp Lu (space group P6_3/mmc, ferromagnetic in r²SCAN+D3, unlike the real metal; the moments lower it by about 25 meV per atom), ferromagnetic fcc Co (space group Fm-3m; r²SCAN+D3 puts this form 24 meV per atom lower than hcp Co) and α-rhombohedral B (space group R-3m)."]}}, {"method": "r²SCAN+D4", "program": "our DFT code", "values": {"formation energy": -0.465}, "volume_above_measured_percent": -3.9, "magnetic_order": "ferrimagnetic", "vCPU_hours": 0.59, "longest_run": "Our DFT code, r²SCAN+D4 single point (12 atoms, 288 k-points, spin-polarised, light settings): 35 s on 4 vCPUs (Intel Xeon)", "notes_on_the_results": {"notes": ["Its formation energy is from hcp Lu (space group P6_3/mmc, ferromagnetic in r²SCAN+D4, unlike the real metal; the moments lower it by about 25 meV per atom), ferromagnetic fcc Co (space group Fm-3m; r²SCAN+D4 puts this form 26 meV per atom lower than hcp Co) and α-rhombohedral B (space group R-3m)."]}}, {"method": "r²SCAN+rVV10", "program": "our DFT code", "values": {"formation energy": -0.461, "cohesive energy": 5.82}, "volume_above_measured_percent": -3.8, "magnetic_order": "ferrimagnetic", "vCPU_hours": 0.84, "longest_run": "Our DFT code, r²SCAN+rVV10 relaxation (12 atoms, 850 k-points, spin-polarised, 4 steps): 48 s on 16 vCPUs (AMD EPYC)", "notes_on_the_results": {"notes": ["Its formation energy is from hcp Lu (space group P6_3/mmc, ferromagnetic in r²SCAN+rVV10, unlike the real metal; the moments lower it by about 25 meV per atom), ferromagnetic fcc Co (space group Fm-3m, lower in r²SCAN+rVV10 than its usual form) and α-rhombohedral B (space group R-3m)."]}}], "hybrid functionals": [{"method": "B3LYP", "program": "our DFT code", "values": {"formation energy": -0.289}, "volume_above_measured_percent": 0.5, "magnetic_order": "ferrimagnetic, undecided", "vCPU_hours": 8.0, "longest_run": "Our DFT code, B3LYP relaxation (6 atoms, 225 k-points, spin-polarised, 5 steps): 8.6 min on 16 vCPUs (AMD EPYC)", "notes_on_the_results": {"notes": ["Its formation energy is from hcp Lu (space group P6_3/mmc, ferromagnetic in the lowest state that our search found in B3LYP, unlike the real metal), ferromagnetic fcc Co (space group Fm-3m; B3LYP puts this form 191 meV per atom lower than hcp Co) and α-rhombohedral B (space group R-3m)."]}}, {"method": "HSE06", "program": "our DFT code", "values": {"formation energy": -0.305}, "volume_above_measured_percent": 1.2, "magnetic_order": "ferrimagnetic", "vCPU_hours": 7.3, "longest_run": "Our DFT code, HSE06 relaxation (6 atoms, 225 k-points, spin-polarised, 6 steps): 7.9 min on 16 vCPUs (AMD EPYC)", "notes_on_the_results": {"notes": ["Its formation energy is from hcp Lu (space group P6_3/mmc, ferromagnetic in the lowest state that our search found in HSE06, unlike the real metal; the moments lower it by about 45 meV per atom), ferromagnetic fcc Co (space group Fm-3m; HSE06 puts this form 146 meV per atom lower than hcp Co) and α-rhombohedral B (space group R-3m)."]}}, {"method": "HSE06+D3", "program": "our DFT code", "values": {"formation energy": -0.374}, "volume_above_measured_percent": -2.9, "magnetic_order": "ferrimagnetic", "vCPU_hours": 5.3, "longest_run": "Our DFT code, HSE06+D3 relaxation (6 atoms, 225 k-points, spin-polarised, 5 steps): 4.6 min on 16 vCPUs (AMD EPYC)", "notes_on_the_results": {"notes": ["Its formation energy is from hcp Lu (space group P6_3/mmc, ferromagnetic in the lowest state that our search found in HSE06+D3, unlike the real metal; the moments lower it by about 45 meV per atom), ferromagnetic fcc Co (space group Fm-3m; HSE06+D3 puts this form 180 meV per atom lower than hcp Co) and α-rhombohedral B (space group R-3m)."]}}, {"method": "HSEsol", "program": "our DFT code", "values": {"formation energy": -0.348}, "volume_above_measured_percent": -4.7, "magnetic_order": "ferrimagnetic, undecided", "vCPU_hours": 9.1, "longest_run": "Our DFT code, HSEsol relaxation (6 atoms, 225 k-points, spin-polarised, 5 steps): 8.2 min on 16 vCPUs (Intel Xeon)", "notes_on_the_results": {"notes": ["Its formation energy is from hcp Lu (space group P6_3/mmc, ferromagnetic in the lowest state that our search found in HSEsol, unlike the real metal), ferromagnetic fcc Co (space group Fm-3m; HSEsol puts this form 172 meV per atom lower than hcp Co) and α-rhombohedral B (space group R-3m)."]}}, {"method": "PBE0", "program": "our DFT code", "values": {"formation energy": -0.286}, "volume_above_measured_percent": -0.5, "magnetic_order": "ferrimagnetic", "vCPU_hours": 12, "longest_run": "Our DFT code, PBE0 relaxation (6 atoms, 225 k-points, spin-polarised, 6 steps): 16 min on 16 vCPUs (Intel Xeon)", "notes_on_the_results": {"notes": ["Its formation energy is from hcp Lu (space group P6_3/mmc, ferromagnetic in the lowest state that our search found in PBE0, unlike the real metal), ferromagnetic fcc Co (space group Fm-3m; PBE0 puts this form 130 meV per atom lower than hcp Co) and α-rhombohedral B (space group R-3m)."]}}, {"method": "r²SCAN0", "program": "our DFT code", "values": {"formation energy": -0.299}, "volume_above_measured_percent": 3.1, "magnetic_order": "ferrimagnetic", "vCPU_hours": 10, "longest_run": "Our DFT code, r²SCAN0 relaxation (6 atoms, 225 k-points, spin-polarised, 7 steps): 10 min on 16 vCPUs (AMD EPYC)", "notes_on_the_results": {"notes": ["Its formation energy is from hcp Lu (space group P6_3/mmc, ferromagnetic in the lowest state that our search found in r²SCAN0, unlike the real metal), hcp Co (space group P6_3/mmc, antiferromagnetic in the lowest state that our search found in r²SCAN0, unlike the real metal) and α-rhombohedral B (space group R-3m)."]}}, {"method": "r²SCANh", "program": "our DFT code", "values": {"formation energy": -0.352}, "volume_above_measured_percent": -0.8, "magnetic_order": "ferrimagnetic", "vCPU_hours": 4.7, "longest_run": "Our DFT code, r²SCANh relaxation (6 atoms, 225 k-points, spin-polarised, 6 steps): 4.5 min on 16 vCPUs (AMD EPYC)", "notes_on_the_results": {"notes": ["Its formation energy is from hcp Lu (space group P6_3/mmc, ferromagnetic in the lowest state that our search found in r²SCANh, unlike the real metal), ferromagnetic fcc Co (space group Fm-3m; r²SCANh puts this form 136 meV per atom lower than hcp Co) and α-rhombohedral B (space group R-3m)."]}}]}, "without_a_value": [{"methods": ["PBE+U in our DFT code"], "why": "Our set-up doesn't run it: PBE+U's Hubbard U and elements' energies were fitted to oxides, and don't hold in an alloy."}, {"methods": ["SCAN in VASP"], "why": "Our set-up doesn't run it."}, {"methods": ["revTPSS in VASP"], "why": "Our set-up doesn't run it."}, {"methods": ["OFR2 in VASP"], "why": "Our set-up doesn't run it."}], "notes_on_the_results": {"notes_on_several_methods": [{"methods": ["MS2", "r²SCAN", "r²SCAN+D4", "r²SCAN+rVV10", "B3LYP", "HSE06", "HSE06+D3", "HSEsol", "PBE0", "r²SCANh"], "note": "Its ground state is ferrimagnetic by opposed spins, unequal in size or number, on sites that are all alike in the starting structure."}]}}